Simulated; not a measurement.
{"property": "formation energy and charge levels of a defect in a 2D semiconductor or insulator", "host": "monolayer InSe (GaSe type)", "formula": "InSe", "defect": "Si on a site of Se", "symbol": "Si_Se", "series": ["Atoms on a site of Se, in monolayer InSe, with what is put in changing", "Monolayers with Si on the site of an anion, with the host changing"], "method": "Plane-wave PAW DFT in our DFT code, on a free-standing monolayer that repeats only in its plane, with no symmetry and no vibrations. r²SCAN+rVV10 made 92 rough relaxations in a cell of 36 sites at one k-point, from different sites, remade bonds, random moves and net spins, and from the lowest neutral shapes among 120 relaxations in the learned potential PET-MAD and in another. r²SCAN+rVV10 relaxed the lowest few at each charge in the main cell of 144 sites at Γ, and HSE06, which has no dispersion here, relaxed the lowest few of those, and each charge's shape at the next. r²SCAN+rVV10 also tried HSE06's lowest. rev-vdW-DF2 relaxed only r²SCAN+rVV10's lowest, or failing that HSE06's. Each of these three functionals has its own lattice, which is held. Forces were brought under 0.025 eV/Å. The charges from −2 to +2 were tried. The screened hybrid is a single point on HSE06's structure. It is r²SCAN with a share of exact exchange that follows the sheet's calculated screening, from 14% at short range to 100% at long range. Spin–orbit coupling is only in the values that name it, which are single points with any moment along the normal. Each listed charge's lowest state in the main cell was tested by our DFT code's search for lower electronic states. A charged cell is corrected to a lone defect by our own form of the dielectric-slab correction (after Komsa and others, Phys. Rev. X 4, 031044), with r²SCAN+rVV10's static polarisabilities and the far atoms' potentials.", "lab_check_and_known_error": "This kind missed its lab check for levels, sites and ionisation energies, and passed it for the type of doping. The levels were measured by tunnelling in Mo and W dichalcogenides on substrates, while these sheets are free, and are themselves uncertain by 0.1 to 0.35 eV. With spin–orbit shifts added, HSE06's one-electron levels missed 21 measured depths by 0.30 eV on average (14% of the gap, against a mark of 10%), mostly by being shallower, and ordered 87% of clearly different pairs rightly. Its charge transition levels missed 12 by 0.29 eV (15%), the screened hybrid's by 0.27 (14%), and both ordered only 55% rightly. HSE06 had the measured type of doping in 24 of 26 cases, and the site, shape or spin in 10 of 14, some of them measured on thicker crystals, and two hosts' ionisation energies missed by 3% on average. Before doubtful measurements were set aside those were 25 of 29, 10 of 15 and, for three hosts, 6%. No formation energy was checked against a measurement. In r²SCAN+rVV10, and mostly in Mo and W dichalcogenides, a cell about twice as large moved formation energies and levels by 0.02 eV on average (under 1% of the mean energy or gap), though a shallow carrier's can move by 0.2. In that functional VASP repeated 49 formation energies to 0.02 eV on average (0.7% of their mean size), and 99 levels to under 0.01 eV (0.3% of the gap). In 59 cases from across this kind, a search with three times the starts found an HSE06 state that was over 0.1 eV lower (4% of a typical gap) at 10 of 195 charges, by up to 0.85 eV, though at none in a Mo or W dichalcogenide.", "definitions": "A defect counts as named while its guests stay near their sites and no other atom leaves its own by most of a bond. Other defects of the same atoms, such as swaps, weren't searched in full. Charge transition levels are thermodynamic, between the lowest shapes and spins found at each charge, and include the weakly screened energy of charging a sheet in vacuum. Of the band gaps, only the screened hybrid's and G₀W₀'s have that energy too, so a level just beyond another method's edge (a negative depth) can be inside a free sheet's gap. The screened hybrid's depths can be a few tenths of an eV too large, as its gap is mostly wider than G₀W₀'s and lacks spin–orbit coupling. A substrate or a dielectric would narrow the gap, and make donors and acceptors shallower. A carrier spreads over the cell if its mean weight on the outer half of the atoms is over 60% of that on all. A charge that is only such a carrier isn't counted, and a method that doesn't hold a charge has no value for its levels. A defect that is positive at mid-gap acts as a donor, and one that is negative as an acceptor, while a neutral one may still be a deep trap. There two charges are given where a level lies within 0.1 eV, and a neutral defect's spread carrier counts as given up. The screening length is 2π times the in-plane polarisability. One-electron levels are Kohn–Sham eigenvalues above that method's valence band, aligned by the far atoms with no charge correction. They're among the ten bands on either side of the last filled one, less those that spread over the cell. Without spin or spin–orbit coupling each holds two electrons. HSE06's solid reservoirs have r²SCAN+rVV10's cells, which are scaled to its own minimum unless they hold layers, chains or molecules. In a limit that is rich in one of the host's elements, the monolayer sets the other's, and no further compound is considered. A method in which the monolayer is unstable against its elements has no such limits. Heights count from the bent sheet, and nearest atoms are in Å from the defect's middle, with z along the normal. Moments are Hirshfeld's. A small v is a vacancy.", "notes": ["Si_Se(+2) bends or strains the whole cell, so its energy depends on the cell's size.", "In HSE06 and the screened hybrid the charge +2 is stable over less than 0.15 eV, which is within the method's error."], "host_values": {"lattice_constants_Å": {"HSE06": [4.039], "r²SCAN+rVV10": [4.007], "rev-vdW-DF2": [4.049]}, "bonds_in_HSE06_Å": {"In–Se": [2.65], "In–In": [2.8]}, "band_gap_eV": {"HSE06": 2.27, "screened hybrid": 3.18, "r²SCAN+rVV10": 2.07, "rev-vdW-DF2": 1.46, "r²SCAN+rVV10 with spin–orbit coupling": 2.05, "G₀W₀ from r²SCAN, on HSE06's structure": 3.02}, "valence_band_from_the_vacuum_eV": {"HSE06": -6.43, "screened hybrid": -6.95, "r²SCAN+rVV10": -6.27, "rev-vdW-DF2": -6.16, "r²SCAN+rVV10 with spin–orbit coupling": -6.24}, "static_screening_length_in_r²SCAN+rVV10_Å": 40.1, "carriers_trapped_by_the_perfect_sheet": {"about": "In the same cells and methods, the sheet with no defect was searched for a pair of holes or of electrons that traps itself, from joined atoms and broken bonds, and in HSE06 for a single carrier, from a few distortions. A positive depth means that they are lower trapped than in the band, and a negative one that the state is metastable. No barrier to trapping was calculated, and none of this was checked against a measurement.", "states": [{"carriers": "a hole", "structure_in_HSE06": "No bond is made or broken. The largest moment is 0.09 μB, on Se.", "transition": "(+1/0)", "above_the_valence_band_eV": {"HSE06": -0.24, "screened hybrid": 0.2}}, {"carriers": "two holes", "structure_in_HSE06": "One In lies 1.09 Å outwards from a site of In, with 3 Se at 2.52 Å. One In lies 1.09 Å outwards from a site of In, with 3 Se at 2.52 Å. Those two sites are 2.80 Å apart, one above the other.", "transition": "(+2/0)", "above_the_valence_band_eV": {"HSE06": -0.41, "screened hybrid": -0.05, "r²SCAN+rVV10": -0.74}}]}, "formation_energy_eV_per_formula_unit": {"HSE06": -1.29, "r²SCAN+rVV10": -1.2, "rev-vdW-DF2": -0.89}}, "formation_energy_when_neutral_eV": {"from diamond-structure Si and solid Se (P3_121)": {"HSE06": 3.23, "r²SCAN+rVV10": 3.3, "rev-vdW-DF2": 2.9}, "on the two limits": "They are lower bounds, since a guest's own compounds with the host's elements may form first, which can raise them by several eV.", "In-rich, with Si from diamond-structure Si": {"HSE06": 1.94, "r²SCAN+rVV10": 2.1, "rev-vdW-DF2": 2.01}, "Se-rich, with Si from diamond-structure Si": {"HSE06": 3.23, "r²SCAN+rVV10": 3.3, "rev-vdW-DF2": 2.9}}, "charge_with_the_Fermi_level_at_mid_gap": {"HSE06": "0", "screened hybrid": "0", "r²SCAN+rVV10": "0", "rev-vdW-DF2": "0"}, "charges_stable_within_the_gap": {"HSE06": [2, 1, 0, -1], "screened hybrid": [2, 1, 0, -1]}, "charge_transition_levels": [{"transition": "(+2/+1)", "caution": "Some of these results are doubtful; see the notes after them.", "from_the_vacuum_eV": {"HSE06": -6.42, "screened hybrid": -6.6, "r²SCAN+rVV10": -6.58, "rev-vdW-DF2": -6.55, "r²SCAN+rVV10 with spin–orbit coupling": -6.58}, "above_the_valence_band_eV": {"HSE06": 0.01, "screened hybrid": 0.34, "r²SCAN+rVV10": -0.31, "rev-vdW-DF2": -0.39, "r²SCAN+rVV10 with spin–orbit coupling": -0.34}, "below_the_conduction_band_eV": {"HSE06": 2.26, "screened hybrid": 2.84, "r²SCAN+rVV10": 2.38, "rev-vdW-DF2": 1.85, "r²SCAN+rVV10 with spin–orbit coupling": 2.39}, "notes_on_the_results": {"caution": ["In the screened hybrid the perfect sheet's own level for trapped holes is deeper than this one or within 0.2 eV of it, so in this step the defect holds them little better, if at all."]}}, {"transition": "(+1/0)", "from_the_vacuum_eV": {"HSE06": -6.13, "screened hybrid": -6.21, "r²SCAN+rVV10": -6.12, "rev-vdW-DF2": -6.12, "r²SCAN+rVV10 with spin–orbit coupling": -6.11}, "above_the_valence_band_eV": {"HSE06": 0.3, "screened hybrid": 0.74, "r²SCAN+rVV10": 0.15, "rev-vdW-DF2": 0.04, "r²SCAN+rVV10 with spin–orbit coupling": 0.13}, "below_the_conduction_band_eV": {"HSE06": 1.97, "screened hybrid": 2.44, "r²SCAN+rVV10": 1.92, "rev-vdW-DF2": 1.42, "r²SCAN+rVV10 with spin–orbit coupling": 1.92}}, {"transition": "(0/-1)", "from_the_vacuum_eV": {"HSE06": -4.61, "screened hybrid": -4.81, "r²SCAN+rVV10": -4.72, "rev-vdW-DF2": -4.71, "r²SCAN+rVV10 with spin–orbit coupling": -4.71}, "above_the_valence_band_eV": {"HSE06": 1.82, "screened hybrid": 2.13, "r²SCAN+rVV10": 1.55, "rev-vdW-DF2": 1.45, "r²SCAN+rVV10 with spin–orbit coupling": 1.53}, "below_the_conduction_band_eV": {"HSE06": 0.45, "screened hybrid": 1.05, "r²SCAN+rVV10": 0.52, "rev-vdW-DF2": 0.02, "r²SCAN+rVV10 with spin–orbit coupling": 0.52}}, {"transition": "(-1/-2)", "from_the_vacuum_eV": {"HSE06": -3.77, "screened hybrid": -3.75, "r²SCAN+rVV10": -3.79, "rev-vdW-DF2": -4.08, "r²SCAN+rVV10 with spin–orbit coupling": -3.79}, "above_the_valence_band_eV": {"HSE06": 2.67, "screened hybrid": 3.2, "r²SCAN+rVV10": 2.48, "rev-vdW-DF2": 2.08, "r²SCAN+rVV10 with spin–orbit coupling": 2.45}, "below_the_conduction_band_eV": {"HSE06": -0.4, "screened hybrid": -0.02, "r²SCAN+rVV10": -0.41, "rev-vdW-DF2": -0.62, "r²SCAN+rVV10 with spin–orbit coupling": -0.41}}], "agreement_of_the_methods": "HSE06, r²SCAN+rVV10 and rev-vdW-DF2 agree on the sign of the formation energy from the elements, and span 0.40 eV, or 12% of the largest. HSE06, screened hybrid, r²SCAN+rVV10 and rev-vdW-DF2 agree on its charge at mid-gap. From the vacuum, the 4 functionals' (+2/+1) levels span 0.18 eV, or 8% of HSE06's gap. From the vacuum, the 4 functionals' (+1/0) levels span 0.09 eV, or 4% of HSE06's gap. From the vacuum, the 4 functionals' (0/-1) levels span 0.20 eV, or 9% of HSE06's gap. From the vacuum, the 4 functionals' (-1/-2) levels span 0.33 eV, or 15% of HSE06's gap.", "states": [{"charge": 2, "method": "HSE06", "net_spin_μB": 0, "structure": "One Se lies 1.30 Å inwards and 0.50 Å sideways from a site of Se, with 4 In at 2.58, 2.83 (×2) and 2.85 Å. One In lies 1.15 Å outwards and 0.33 Å sideways from a site of In, with 3 Se at 2.50 (×2) and 2.58 Å. From it, that site's other neighbours are 1 In at 3.90 Å. One Si lies 1.77 Å inwards and 0.50 Å sideways from a site of Se, with 4 In at 2.52, 2.58 and 2.63 (×2) Å. Of the host's atoms, these have drawn apart: In–In from 2.80 to 3.81 Å. The sheet bends by 0.5 Å across the cell.", "Bader_charges_e": ["Se -0.89", "In +1.11", "Si -0.44"], "one_electron_levels_in_the_gap_eV": {"HSE06": ["1.94: empty, 50% on In, 49% on Se"], "r²SCAN+rVV10 with spin–orbit coupling": ["1.58 (×2): empty", "1.93 (×2): empty", "2.02 (×2): empty"]}, "charge_correction_eV": 2.79, "nearest_atoms": ["Se 1.75 0.08 -1.27", "In -0.14 1.13 -2.67", "Si -1.85 -0.74 0.86", "In -1.85 -2.73 2.40", "Se -2.17 -0.21 -3.25", "Se 0.16 3.59 -3.09", "In 0.38 0.53 1.16", "In -1.92 -2.14 -1.37", "In -3.96 0.85 0.91", "In 4.38 1.14 -1.09", "In 2.06 -2.73 -0.88", "Se 0.12 2.98 2.08", "Se 4.02 -3.60 -2.38", "Se -3.83 3.09 2.30", "Se -5.84 -0.17 2.46", "Se 6.08 -0.24 -2.52", "Se 0.07 -3.59 -2.32", "In -2.05 4.54 -1.78", "In 4.32 0.94 1.69", "Se 4.23 3.21 -2.69", "In -4.19 1.13 -1.86"], "next_states_found": [{"higher_by_eV": {"HSE06": 0.27}, "net_spin_μB": 0, "structure": "One In lies 1.20 Å outwards and 0.15 Å sideways from a site of In, with 3 Se at 2.53 Å. From it, that site's other neighbours are 1 In at 4.25 Å. One Si lies 1.81 Å inwards and 0.47 Å sideways from a site of Se, with 4 In at 2.53, 2.57 and 2.66 (×2) Å. Those two sites are 4.67 Å apart. Of the host's atoms, these have drawn apart: In–In from 2.80 to 3.81 Å. The sheet bends by 0.4 Å across the cell."}]}, {"charge": 1, "method": "HSE06", "net_spin_μB": 1, "structure": "One Si lies 1.70 Å inwards and 0.51 Å sideways from a site of Se, with 4 In at 2.51, 2.64 and 2.66 (×2) Å. Of the host's atoms, these have drawn apart: In–In from 2.80 to 3.82 Å. The sheet bends by 0.4 Å across the cell.", "largest_moments_μB": ["Si 0.19", "In 0.19", "In 0.17", "Se 0.11", "Se 0.09"], "Bader_charges_e": ["Si -0.43"], "one_electron_levels_in_the_gap_eV": {"HSE06": ["0.15: up, filled, 43% on In, 40% on Se, 17% on Si", "0.09: down, filled, 50% on Se, 41% on In, 10% on Si", "0.95: down, empty, 48% on In, 35% on Se, 17% on Si"], "r²SCAN+rVV10 with spin–orbit coupling": ["0.06: filled", "0.11: filled", "0.58: empty"]}, "charge_correction_eV": 0.7, "nearest_atoms": ["Si 0.03 -0.25 0.92", "In -0.10 -2.25 2.43", "In -2.10 1.30 1.10", "In 0.01 -1.65 -1.34", "In 2.11 1.40 0.97", "In -2.02 1.51 -1.85", "Se 1.94 3.61 2.41", "Se -1.99 3.61 2.34", "In 2.14 1.60 -1.82", "Se 3.94 0.32 2.53", "Se -4.01 0.30 2.59", "Se 0.05 0.41 -3.02"], "next_states_found": [{"higher_by_eV": {"HSE06": 0.28}, "net_spin_μB": 1, "structure": "One Se lies 1.23 Å inwards and 0.49 Å sideways from a site of Se, with 4 In at 2.76 (×3) and 2.79 Å. One In lies 1.93 Å outwards from a site of In, with 3 Se at 2.66 (×2) and 2.79 Å. From it, that site's other neighbours are 1 In at 4.49 Å. One Si lies 1.79 Å inwards and 0.48 Å sideways from a site of Se, with 4 In at 2.51, 2.59 and 2.63 (×2) Å. Of the host's atoms, these have drawn apart: In–In from 2.80 to 3.84 Å. The sheet bends by 0.5 Å across the cell."}]}, {"charge": 0, "method": "HSE06", "net_spin_μB": 0, "structure": "One Si lies 1.51 Å inwards and 0.43 Å sideways from a site of Se, with 4 In at 2.48, 2.61 (×2) and 2.67 Å. Of the host's atoms, these have drawn apart: In–In from 2.80 to 3.73 Å. The sheet bends by 0.4 Å across the cell.", "Bader_charges_e": ["Si -0.44"], "one_electron_levels_in_the_gap_eV": {"HSE06": ["0.13: filled, 53% on Se, 40% on In, 7% on Si", "0.39: filled, 45% on In, 34% on Se, 21% on Si"], "r²SCAN+rVV10 with spin–orbit coupling": ["0.13 (×2): filled", "0.38 (×2): filled"]}, "nearest_atoms": ["Si 0.00 -0.21 1.17", "In 0.00 -2.28 2.54", "In -2.12 1.30 1.06", "In 2.12 1.30 1.06", "In 0.00 -1.59 -1.12", "Se -1.97 3.58 2.43", "Se 1.97 3.58 2.43", "In 2.14 1.56 -1.71", "In -2.14 1.56 -1.71", "Se 4.02 0.28 2.61", "Se -4.02 0.28 2.61", "Se 0.00 0.41 -2.85"], "next_states_found": [{"higher_by_eV": {"HSE06": 0.26}, "net_spin_μB": 0, "structure": "One Si lies 0.56 Å inwards from a site of Se, with 3 In at 2.55 Å."}]}, {"charge": -1, "method": "HSE06", "net_spin_μB": 1, "structure": "One Si lies 0.09 Å inwards from a site of Se, with 3 In at 2.55 Å.", "largest_moments_μB": ["Si 0.60", "In 0.06", "In 0.05", "In 0.05"], "Bader_charges_e": ["Si -0.33"], "one_electron_levels_in_the_gap_eV": {"HSE06": ["0.02 (×2): up, filled, 65% on Se, 34% on In", "0.30 (×2): up, filled, 41% on In, 37% on Se, 22% on Si", "0.92: up, filled, 40% on Si, 34% on In, 25% on Se", "0.03 (×3): down, filled, 65% on Se, 33% on In", "0.42 (×2): down, filled, 42% on In, 33% on Se, 24% on Si", "2.26: down, empty, 39% on In, 31% on Se, 30% on Si"], "r²SCAN+rVV10 with spin–orbit coupling": ["0.03 (×4): filled", "0.05: filled", "0.34 (×2): filled", "0.43 (×2): filled", "0.84: filled", "1.93: empty"]}, "charge_correction_eV": 0.67, "nearest_atoms": ["Si 0.00 0.00 2.68", "In 0.00 -2.32 1.62", "In -2.01 1.16 1.62", "In 2.01 1.16 1.62", "Se 2.06 3.59 2.73", "Se -2.06 3.59 2.73", "Se 2.08 -3.58 2.74", "Se 4.14 -0.01 2.73", "Se -2.08 -3.58 2.74", "Se -4.14 -0.01 2.73"]}, {"charge": -2, "method": "HSE06", "net_spin_μB": 0, "structure": "One Si lies 0.48 Å outwards from a site of Se, with 3 In at 2.59 Å. The sheet bends by 0.2 Å across the cell.", "Bader_charges_e": ["Si -0.26"], "one_electron_levels_in_the_gap_eV": {"HSE06": ["0.04 (×2): filled, 64% on Se, 35% on In", "0.07: filled, 64% on Se, 34% on In", "0.18 (×2): filled, 66% on Se, 32% on In", "0.68 (×2): filled, 41% on In, 31% on Se, 29% on Si", "1.18: filled, 39% on In, 36% on Si, 25% on Se"], "r²SCAN+rVV10 with spin–orbit coupling": ["0.04 (×4): filled", "0.09 (×2): filled", "0.21 (×4): filled", "0.72 (×4): filled", "1.11 (×2): filled"]}, "charge_correction_eV": 2.75, "nearest_atoms": ["Si 0.00 0.00 3.29", "In 0.00 -2.07 1.75", "In -1.80 1.04 1.75", "In 1.79 1.04 1.75", "Se 2.07 -3.56 2.75", "Se 2.05 3.57 2.75", "Se -2.07 -3.56 2.75", "Se -2.05 3.57 2.75", "Se 4.12 -0.02 2.75", "Se -4.12 -0.02 2.75"]}], "lowest_neutral_shapes_of_the_search": [{"method": "r²SCAN+rVV10, roughly, in the small cell", "above_the_lowest_eV": 0.0, "net_spin_μB": 0, "structure": "One Si lies 1.47 Å inwards and 0.52 Å sideways from a site of Se, with 4 In at 2.47, 2.59 (×2) and 2.66 Å. Of the host's atoms, these have drawn apart: In–In from 2.78 to 3.70 Å. The sheet bends by 0.2 Å across the cell."}, {"method": "r²SCAN+rVV10, roughly, in the small cell", "above_the_lowest_eV": 0.27, "net_spin_μB": 0, "structure": "One Si lies 0.55 Å inwards from a site of Se, with 3 In at 2.52 Å."}, {"method": "r²SCAN+rVV10, roughly, in the small cell", "above_the_lowest_eV": 0.63, "net_spin_μB": 2, "structure": "One Si lies 0.08 Å inwards and 0.08 Å sideways from a site of Se, with 3 In at 2.55 and 2.66 (×2) Å."}, {"method": "r²SCAN+rVV10, roughly, in the small cell", "above_the_lowest_eV": 1.29, "net_spin_μB": 0, "structure": "One Se lies 0.20 Å outwards and 1.19 Å sideways from a site of Se, with 1 Si at 2.46 Å and 2 In at 2.64 and 2.69 Å. From it, that site's other neighbours are 1 In at 4.31 Å. One Si lies 0.55 Å outwards and 0.42 Å sideways from a site of Se, with 1 Se at 2.46 Å and 3 In at 2.67, 2.80 and 2.91 Å. Those two sites are 4.01 Å apart, in one plane of atoms. Of the host's atoms, these have drawn together: In–In from 4.01 to 3.06 Å."}], "run_times": ["r²SCAN+rVV10 single point in our DFT code (36 atoms): 12 s on 4 vCPUs (AMD EPYC).", "r²SCAN+rVV10 rough relaxations of the search, up to eight in turn, in our DFT code, 18 runs (36 atoms): 41 to 712 s each on 4 vCPUs (AMD EPYC, Intel Xeon).", "relaxations with a learned potential, and not DFT (36 atoms): 9 s on one shared H100.", "relaxations with the learned potential PET-MAD, and not DFT (36 atoms): 141 s on 16 vCPUs (AMD EPYC).", "r²SCAN+rVV10 single point in our DFT code, 7 runs (144 atoms): 64 to 268 s each on 16 vCPUs (AMD EPYC, Intel Xeon).", "r²SCAN+rVV10 relaxation in our DFT code, 10 runs (144 atoms): 137 to 527 s each on 16 vCPUs (AMD EPYC, Intel Xeon).", "HSE06 single point in our DFT code (144 atoms): 15 s on one H200.", "HSE06 relaxation in our DFT code, 7 runs (144 atoms): 445 to 802 s each on 16 vCPUs (AMD EPYC, Intel Xeon).", "HSE06 relaxation in our DFT code, 8 runs (144 atoms): 14 to 24 s each on one H200.", "HSE06 search for a lower electronic state in our DFT code (144 atoms): 4,931 s on 32 vCPUs (Intel Xeon).", "r²SCAN+rVV10 search for a lower electronic state in our DFT code, 5 runs (144 atoms): 195 to 672 s each on 16 vCPUs (AMD EPYC, Intel Xeon).", "screened hybrid single point in our DFT code (144 atoms): 53 s on one H200.", "screened hybrid single point with a search for a lower electronic state in our DFT code (144 atoms): 4,736 s on 32 vCPUs (Intel Xeon).", "rev-vdW-DF2 single point in our DFT code (144 atoms): 48 s on 16 vCPUs (AMD EPYC).", "rev-vdW-DF2 relaxation with a search for a lower electronic state in our DFT code, 5 runs (144 atoms): 101 to 384 s each on 16 vCPUs (AMD EPYC, Intel Xeon).", "r²SCAN+rVV10 spin–orbit single point in our DFT code (144 atoms): 18 s on one H200.", "r²SCAN+rVV10 spin–orbit single point with a search for a lower electronic state in our DFT code (144 atoms): 211 s on 32 vCPUs (AMD EPYC).", "HSE06 search for a lower electronic state in our DFT code, 4 runs (144 atoms): 41 to 53 s each on one H200.", "screened hybrid single point with a search for a lower electronic state in our DFT code, 4 runs (144 atoms): 69 to 169 s each on one H200.", "r²SCAN+rVV10 spin–orbit single point with a search for a lower electronic state in our DFT code, 4 runs (144 atoms): 17 to 47 s each on one H200."]}